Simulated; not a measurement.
{"formula": "CaLaPt2Ga2", "space_group": "P-3m1", "property": "orbital make-up of the electronic states", "method": {"name": "r²SCAN, with Löwdin's projections of the states", "program": "our DFT code", "known_error": "In our tests on 61 crystals, our DFT code and VASP agreed within 0.05 eV on a centre and 1 point on a share nine times in ten, but another choice of orbitals often changes a share by 10 to 60% of itself, and typically moves a centre by 0.1 eV, or by 0.3 for an early metal's d and 0.7 for a metal's p."}, "notes": ["Our DFT code projects the states on free atoms' orbitals, made orthogonal by Löwdin's method, and our own script averages over energy, so counts and shares are approximate.", "A shell's centre is the mean energy of the middle 80% of its filled states, over all its element's atoms, and its marks are the means around their 10% and 90% points. Its count includes its share of the bonds, so a formally empty shell has one too.", "Energies are from the Fermi level, and states are counted down to −12 eV, or −17 for La 5d, Ga 4s and Ga 4p. A shell may have gaps between its marks, so its centre is a mean and needn't be a level. Weight in a distant band can pull a mark far out, and the centre too.", "Densities of states are of both spins, and are converged to about 5%, except beside narrow peaks and in dips. Those at the Fermi level are averaged over about 0.1 eV, so beside a steep edge they take in its tail.", "The rest of the states lies in shells that aren't named, such as most elements' outer s, or in no orbital, as between the atoms. Most metals' empty p shells aren't projected on, so their neighbours' counts and shares take in part of that weight.", "The empty d shell of Ca is projected on for the shares, and not for the counts.", "The d shells of Ca and La are wide enough to take in part of the neighbours' states, so their weight in the filled states and at the Fermi level can be too high.", "The f shell of La is empty in the free atom, so its count is mixed in from other states, and its weight in the filled states and at the Fermi level depends much on the projection.", "These states are calculated without spin–orbit coupling, which would split Pt 5d."], "values": {"filled_shells": {"La 5d": {"electrons_per_atom": 2.0, "centre_eV": -2.8, "lower_mark_eV": -6.5, "upper_mark_eV": -0.4}, "La 4f": {"electrons_per_atom": 0.2, "centre_eV": -2.08, "lower_mark_eV": -4.4, "upper_mark_eV": -0.2}, "Pt 5d": {"electrons_per_atom": 9.0, "centre_eV": -3.39, "lower_mark_eV": -4.5, "upper_mark_eV": -2.4}, "Ga 4s": {"electrons_per_atom": 1.4, "centre_eV": -6.54, "lower_mark_eV": -8.0, "upper_mark_eV": -1.8}, "Ga 4p": {"electrons_per_atom": 2.3, "centre_eV": -2.64, "lower_mark_eV": -4.7, "upper_mark_eV": -0.3}}, "states_at_the_fermi_level_per_eV_per_atom": 0.61, "mean_states_per_eV_per_atom_in_ranges_from_the_fermi_level": {"−1.5 to 0 eV": 0.43, "−0.3 to 0 eV": 0.51, "0 to 0.3 eV": 0.75, "0 to 1.5 eV": 0.59}, "shares_at_the_fermi_level_percent": {"Ga 4p": 43, "La 5d": 19, "Pt 5d": 14, "Ca 3d": 10, "La 4f": 3, "Ga 4s": 2, "the rest": 9}, "states_at_the_fermi_level_per_eV_per_atom_of_its_element": {"Ca 3d": 0.35, "La 5d": 0.69, "La 4f": 0.12, "Pt 5d": 0.25, "Ga 4s": 0.042, "Ga 4p": 0.79}}, "structure": {"cell": {"a": 4.407, "c": 7.76}, "sites": [["Ca", "1a", 0, 0, 0], ["La", "1b", 0, 0, 0.5], ["Pt", "2d", "1/3", "2/3", 0.2445], ["Ga", "2d", "1/3", "2/3", 0.768]], "relaxed_in": "r²SCAN", "starting_structure": "a calculated one from the Alexandria database"}, "ground_state": {"method": "r²SCAN", "program": "our DFT code", "energy_above_hull_meV_per_atom": 37, "magnetic_order": "none"}, "notes_on_the_results": {"notes": ["Within 1.5 eV of the Fermi level the density of states, per eV and atom and averaged over about 0.1 eV, is highest (0.82) at +0.25 eV. It stays above half of that from −0.93 to +1.13 eV. Within 1.5 eV of the Fermi level it is lowest (0.20) at −1.35 eV."]}, "run_times": {"this_property": ["Our DFT code, r²SCAN single point with density of states, 2 runs (6 atoms, 405 k-points, 2,601-point k-mesh for the density of states): 10 to 12 s each on 16 vCPUs (AMD EPYC).", "Of these, the runs added for the analysis of the shells (methods run: r²SCAN) used 2.7 vCPU-minutes.", "Of these, the runs added for the analysis of the Fermi level (methods run: r²SCAN) used 3.2 vCPU-minutes.", "A calculation may also rest on runs that weren't added for it."]}}